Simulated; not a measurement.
{"formula": "Zn2P2S7", "space_group": "C2", "property": "dielectric response", "method": {"name": "r²SCAN perturbation theory, at 0 K", "program": "dft", "known_error": "In our tests against measurements, in r²SCAN, electronic permittivities of main-group and closed-shell compounds were typically 4% too high (65 crystals), and static ones under 20 were 4% off (85, mostly measured at room temperature)."}, "notes": ["The indices and the reflectance, at normal incidence, hold well below the gap and above the vibrations, and the polarisability is by Clausius and Mossotti's relation. A single permittivity is a mean over directions, and the single index and the reflectance follow from the mean electronic permittivity. The principal indices are listed lowest first, and the birefringence is their spread.", "Tensors have x along a and y in the plane of a and b, and a Born tensor is that of the atom at its site's listed position, with a row for each direction of the field. An element's sites are numbered in the structure's order.", "The listed frequencies are harmonic, at Γ and transverse, with each degenerate set given once. Stability away from Γ wasn't calculated.", "The static permittivity is for a cell that keeps its shape, so it leaves out any part from a piezoelectric strain.", "The remaining notes are on the crystal's structure and ground state.", "The gap in r²SCAN is typically 20 to 30% too narrow, by our tests."], "caution": "Some of these results are doubtful; see the notes after them.", "structure": {"cell": {"a": 10.647, "b": 5.617, "c": 8.294, "beta": 105.78}, "sites": [["Zn", "4c", 0.2048, 0, 0.6484], ["P", "4c", 0.0771, 0.9723, 0.2096], ["S", "2a", 0, 0.204, 0], ["S", "4c", 0.0525, 0.7617, 0.7252], ["S", "4c", 0.1356, 0.2301, 0.3968], ["S", "4c", 0.2201, 0.789, 0.1506]], "relaxed_in": "r²SCAN", "starting_structure": "a calculated one from the Open Quantum Materials Database"}, "values": {"static_permittivity": 8.27, "electronic_permittivity": 5.31, "ionic_permittivity": 2.95, "refractive_index": 2.31, "principal_refractive_indices": [2.234, 2.303, 2.376], "birefringence": 0.142, "reflectance_below_the_gap": 0.156, "electronic_polarisability_Å3_per_formula_unit": 33.6, "static_permittivity_tensor": [[8.12, 0, 0.65], [0, 7.3, 0], [0.65, 0, 9.38]], "electronic_permittivity_tensor": [[5.34, 0, 0.11], [0, 4.99, 0], [0.11, 0, 5.61]], "born_charges_e": [{"site": "Zn", "mean": 2.12, "tensor": [[2.18, 0.43, 0.06], [-0.39, 2.07, 0.31], [-0.07, -0.38, 2.11]]}, {"site": "P", "mean": 2.98, "tensor": [[3.26, 0.58, -0.25], [-0.64, 2.5, 0.83], [0.1, -0.68, 3.18]]}, {"site": "S1", "mean": -1.38, "tensor": [[-0.88, 0, -0.18], [0, -0.84, 0], [-0.41, 0, -2.41]]}, {"site": "S2", "mean": -1.36, "tensor": [[-2.13, 0.31, 0.54], [0.11, -0.95, -0.02], [0.47, -0.27, -1.01]]}, {"site": "S3", "mean": -1.67, "tensor": [[-1.2, -0.58, -0.24], [-0.36, -1.71, -0.41], [-0.13, -0.23, -2.1]]}, {"site": "S4", "mean": -1.38, "tensor": [[-1.67, 0.64, -0.02], [0.76, -1.5, 0.12], [-0.18, 0.38, -0.97]]}], "infrared_active_frequencies_cm-1": [61, 85, 92, 96, 102, 111, 145, 147, 166, 168, 180, 188, 219, 225, 246, 264, 286, 287, 316, 323, 328, 331, 386, 409, 426, 482, 542, 569, 593, 602], "permittivity_that_each_adds": [0.06, 0.22, 0.13, 0.08, 0.11, 0.19, 0.4, 0.04, 0.1, 0.0, 0.11, 0.08, 0.11, 0.01, 0.08, 0.0, 0.01, 0.04, 0.22, 0.03, 0.07, 0.1, 0.12, 0.01, 0.25, 0.01, 0.01, 0.15, 0.21, 0.0], "other_optical_frequencies_cm-1": [], "highest_polar_longitudinal_frequency_cm-1": 629}, "ground_state": {"method": "r²SCAN", "program": "dft", "energy_above_hull_meV_per_atom": 9, "magnetic_order": "none"}, "notes_on_the_results": {"notes": ["The k-mesh may be coarse for the vibrations. It wasn't refined further, since a small error in their forces would change the static permittivity by under 4%.", "Of the 2.95 that the ions add to the mean permittivity, 0.40 comes from the vibration at 145 cm⁻¹ (kinetic energy 51% S and 43% Zn) and 0.25 from that at 426 cm⁻¹ (68% S and 32% P). The lowest vibration that adds 0.1 or more is at 85 cm⁻¹ (71% S, 19% Zn and 10% P), and adds 0.22. The polar vibrations' mean frequency, weighted by what each adds and taken over inverse squares, is 154 cm⁻¹. That leaves out those under 85 cm⁻¹, which together add only 0.06.", "The lowest optical vibration's kinetic energy is 47% Zn, 43% S and 10% P, and the highest one's 62% P and 38% S."]}, "run_times": {"this_property": ["r²SCAN DFPT Γ-point phonons, permittivity and Born charges with their ground state (11 atoms, 72 k-points, further k-points of its own for the field's response): 40 s on 16 vCPUs (AMD EPYC)."]}}